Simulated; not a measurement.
{"formula": "CaLaY2Co", "space_group": "P4/mmm", "property": "electric field gradients and quadrupole couplings", "method": {"name": "r²SCAN", "program": "dft", "known_error": "In our tests on 74 crystals, 83 quadrupole couplings of various elements lay typically 10% from the measured ones, and within 25% four times in five, though small ones can be far off."}, "notes": ["The gradients are for atoms at rest. Vzz is the tensor's principal value of largest size. A coupling is the size of eQVzz/h, for the isotope's tabulated quadrupole moment Q (Stone, IAEA, INDC(NDS)-0833, 2021).", "The remaining notes are on the crystal's structure and ground state.", "r²SCAN puts the magnetic metals Cr, Fe and Co too low in energy beside many of their compounds, so one that has been made can seem unstable, most of all where that element is among its competing phases."], "caution": "Some of these results are doubtful; see the notes after them.", "values": {"sites": {"Ca": {"Vzz_1e21_V_per_m2": 0.12, "asymmetry": 0.0, "isotope": "43Ca", "quadrupole_coupling_size_MHz": 0.119, "highest_NQR_line_MHz": 0.026}, "La": {"Vzz_1e21_V_per_m2": 3.75, "asymmetry": 0.0, "isotope": "139La", "quadrupole_coupling_size_MHz": 18.7, "highest_NQR_line_MHz": 4.0}, "Y": {"Vzz_1e21_V_per_m2": -11.8, "asymmetry": 0.18}, "Co": {"Vzz_1e21_V_per_m2": 4.42, "asymmetry": 0.0, "Vzz_axis": "along c (towards a neighbouring La)", "isotope": "59Co", "quadrupole_coupling_size_MHz": 44.9, "highest_NQR_line_MHz": 9.63}}}, "structure": {"cell": {"a": 5.484, "c": 5.3}, "sites": [["Ca", "1a", 0, 0, 0], ["La", "1c", 0.5, 0.5, 0], ["Y", "2e", 0, 0.5, 0.5], ["Co", "1d", 0.5, 0.5, 0.5]], "relaxed_in": "r²SCAN", "starting_structure": "a calculated one from the Alexandria database"}, "ground_state": {"method": "r²SCAN", "program": "dft", "energy_above_hull_meV_per_atom": 74, "magnetic_order": "none"}, "notes_on_the_results": {"notes": ["By Löwdin's projections, Co's d orbitals hold 8.00 electrons, and dxy + dx²−y² − (dxz + dyz)/2 − dz² is −0.01, with z along the axis of Vzz. These counts move charge from anions to cations, so they compare only between sites with like neighbours, and to about 0.03 electron. A positive imbalance makes Vzz more positive, but uneven p orbitals, which aren't counted, often outweigh it.", "At Ca, La and Y, a coarser mesh of k-points may change the gradient by up to a quarter, or by 0.04 × 10²¹ V/m² where it is small."]}, "run_times": {"this_property": ["r²SCAN single point with electric field gradients, 2 runs (5 atoms): 27 s (1,152 k-points) and 44 s (2,420 k-points) on 4 vCPUs (AMD EPYC).", "r²SCAN single point (5 atoms, 588 k-points): 19 s on 4 vCPUs (AMD EPYC).", "Together these used 6.0 vCPU-minutes."]}}